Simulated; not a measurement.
{"property": "capture of carriers at a defect's level", "host": "wurtzite ZnO", "formula": "ZnO", "space_group": "P6_3mc", "defect": "In on a site of Zn next to a vacancy of Zn", "symbol": "In_Zn–v_Zn", "level": "(+1/0)", "series": ["Capture at the levels of In_Zn–v_Zn in wurtzite ZnO", "Capture at the (+1/0) level of In_Zn in wurtzite ZnO, alone and with a neighbouring defect", "Capture at the (+1/0) level of v_Zn in wurtzite ZnO, alone and with a neighbouring defect"], "method": "Every value is calculated by DFT, and not measured, in our plane-wave PAW DFT code. Each is under its method's name: the screened hybrid HSE06; DD-r²SCAN, which is r²SCAN with a share of 1/ε∞ = 0.229 of unscreened exact exchange; the middle-range hybrid HISS; or plain r²SCAN, whose gap is too narrow. The cell has 140 sites, on r²SCAN's lattice, with one mean-value k-point and smooth cutoffs centred on 510 eV (HSE06 and HISS) and 540 eV (DD-r²SCAN and r²SCAN). Each charge's start came from a search of many sites, shapes and spins in r²SCAN and HSE06, on an earlier build. HSE06 relaxed those starts. To find two states that a downhill path joins, one charge's structure is then given the other charge and relaxed. Each method relaxed both states at those spins, and followed each along the line through the minima, with closed shells kept unpolarised. Lower electronic states were searched for at both minima's structures, and not at the other points. The points take a looser SCF tolerance than the default, which moved a test's energy by under 0.2 meV. Where the carrier leaves its orbital on the defect, the difference of the two curves is extended as a straight line. Levels have Kumagai and Oba's correction (Phys. Rev. B 89, 195205), and count from that method's own band edges. The ions beyond the cell are added, as a second vibration that a point charge displaces, to the relaxation energies, Huang–Rhys factors, light, barriers and cross-sections. Cross-sections follow Alkauskas, Yan and Van de Walle (Phys. Rev. B 90, 075202), on each method's anharmonic curves. All take HSE06's electron–phonon coupling with the bands within 26 meV of the edge, uncorrected for the cell's charge, and a point charge's Sommerfeld factor at HSE06's harmonic mean mass. That analysis is by our own code. There is no spin–orbit coupling, dispersion term, vibrational entropy or narrowing of the gap by vibrations.", "lab_check": {"result": "This kind missed most of the marks that were set before it was compared with measurements. Only its levels passed. The figures are HSE06's, mostly for Si, Ge and GaN, and no gate oxide or silicon nitride was checked.", "levels": "Passed in HSE06 and DD-r²SCAN, and missed in the other two. 55 of 57 were found, and missed by 0.13 eV on average (10% of the gap), and by up to 0.67. DD-r²SCAN's missed by 0.13, HISS's by 0.18 and r²SCAN's by 0.28. Differences within a host missed by 0.14 eV, which is 90% of their mean size, though those over 0.2 eV had the right sign in 93% of pairs. The only three in oxides (Ga₂O₃ and ZnO) were all about 0.4 eV too shallow (34 to 71% of their depth). HSE06's gaps of GaN and AlN are 8% too narrow, and the other hybrids' 5 to 16% too wide. Oxides' gaps may be further off.", "relaxation_energies": "Missed. 20 were too large by 0.17 eV on average (53% of the measured mean), as an offset and not a factor, and the other hybrids' were larger still. In GaN about 0.07 eV of that comes from how the measured ones are defined. Changes within a host were good to 28%, and those over 0.1 eV had the right sign in 96% of pairs. Ten phonon energies were 37% too low, largely as they leave out the ions beyond the cell.", "light": "Missed. All 16 energies were too low, by 0.45 eV on average (17%; DD-r²SCAN's missed by 12% and HISS's by 11%) and by up to 1.3 in ZnO, though changes over 0.2 eV within a host all had the right sign. Ten widths in GaN were within 11% on average, but their order was unreliable.", "cross_sections": "Missed badly. 30 of 44 got a value. The 16 that release under three times their relaxation energy were off by a median factor of 10, and by up to 10⁵. The other 14 were off by a median factor of about 6,000, and by up to 10¹⁰ or more, nearly all too low, as were all 7 at attractive centres.", "barriers": "Missed. The cross-sections' own had a value for only 11, which missed by 0.02 eV on average, or as much as their size. Of the 16 classical barriers on the curves, 8 were under 0.1 eV, and the rest were 0.12 to 2.3 eV. So a high barrier or a small cross-section here doesn't show that the real capture is slow."}, "known_error": "A random sample, of 69 levels of 25 defects, was repeated in HSE06 in a cell about twice as large, at one k-point. In gaps over 2 eV the levels moved by 0.3% of the gap on average, the relaxation energies by 1.5% of their mean and the barriers by 5% of theirs. In narrower gaps those were 1.3%, 7% and 27%, the last mostly in a few cases. Cross-sections typically moved under twofold, but at worst by over 10⁵ (in Ge). By the later, fuller set of those repeats, about one in nine distances between the minima, and one in seven Huang–Rhys factors, moved by 10% or more. Searching 26 crossings in all coordinates changed their barriers by about 20% of their mean, and lowered 5 by over 0.1 eV. In a small cell, VASP's HSE06 repeated 172 sums of the two relaxation energies to 0.3% of their mean in the wider gaps, and to 0.5% in the narrower. In one more it ended in another electronic state, and was 55% higher. A barrier that rests on an extended curve is rough. Searching 61 defects again, with three times the random moves, found a lower state at 7 of their 183 stable charges (4%).", "definitions": "Q is the mass-weighted distance along the straight line from the higher charge's minimum (x = 0) to the lower's (x = 1). A charge's relaxation energy is its energy at the other's structure above its own minimum. Its phonon energy is from the cell's curvature along Q about that minimum, and its Huang–Rhys factor counts the phonons in its relaxation. A barrier on the curves is the least classical energy at which the two states meet, with the carrier at its band's edge. Tunnelling or a crossing off the line can make a real activation energy far lower, and a repulsive centre's field adds to it. Marcus's is (released − λ)²/4λ, for the mean relaxation energy λ, where the two are within twofold. A capture is inverted if it releases more than the final charge's relaxation energy. Light's energies are vertical ones, between the level and that band's edge. They're given where they lie in the gap and both charges keep the carrier on the defect, and don't show that it glows. A width is at half height, for a Gaussian. It takes one vibration along the line for all those in the cell, and so is narrower than they would give wherever soft and stiff ones both take part. A cross-section is for direct capture by many phonons alone, into one final structure, and is the coefficient over √(3kT/m), with the density-of-states mass. It leaves out capture through excited or hydrogen-like states, other vibrations, Auger capture and light, so a real one can be far larger. The carrier is taken to be in its band, though many oxides trap holes by themselves. A host's atom between the sites, with an empty site beside it, has sometimes just swung aside by about 1 Å, with its bonds whole. A small v is a vacancy.", "notes_with_values_in_HSE06_unless_they_name_another_method": ["Some of these results are doubtful; see the notes after them."], "band_gap_eV": {"HSE06": 2.54, "DD-r²SCAN": 3.35, "HISS": 3.46, "r²SCAN": 1.26}, "level_above_valence_band_eV": {"HSE06": 0.44, "DD-r²SCAN": 0.96, "HISS": 0.97, "r²SCAN": -0.13}, "distance_between_the_minima_u½Å": {"HSE06": 2.56, "DD-r²SCAN": 2.67, "HISS": 2.75, "r²SCAN": 1.18}, "longest_move_of_an_atom_Å": {"HSE06": 0.16, "DD-r²SCAN": 0.17, "HISS": 0.18, "r²SCAN": 0.07}, "part_of_each_relaxation_energy_from_ions_beyond_the_cell_eV": 0.21, "states": [{"charge": 1, "net_spin_μB": 2, "structure_in_HSE06": "One In lies on a 4-fold site of Zn, with 4 O at 1.99 to 2.14 Å. A 4-fold site of Zn is empty, 2.96 Å from the In.", "relaxation_energy_eV": {"HSE06": 0.63, "DD-r²SCAN": 0.8, "HISS": 0.92, "r²SCAN": 0.23}, "phonon_energy_meV": {"HSE06": 25, "DD-r²SCAN": 26, "HISS": 27, "r²SCAN": 11}, "Huang_Rhys_factor": {"HSE06": 20.0, "DD-r²SCAN": 26.0, "HISS": 29.0, "r²SCAN": 4.8}}, {"charge": 0, "net_spin_μB": 1, "structure_in_HSE06": "One In lies on a 4-fold site of Zn, with 4 O at 1.98 to 2.15 Å. A 4-fold site of Zn is empty, 2.96 Å from the In.", "relaxation_energy_eV": {"HSE06": 0.76, "DD-r²SCAN": 0.96, "HISS": 1.08, "r²SCAN": 0.23}, "phonon_energy_meV": {"HSE06": 30, "DD-r²SCAN": 32, "HISS": 33, "r²SCAN": 12}, "Huang_Rhys_factor": {"HSE06": 21.0, "DD-r²SCAN": 27.0, "HISS": 29.0, "r²SCAN": 5.0}}], "electron_capture": {"reaction": "In_Zn–v_Zn(+1) + e⁻ → In_Zn–v_Zn(0)", "centre": "attractive", "energy_released_eV": {"HSE06": 2.1, "DD-r²SCAN": 2.39, "HISS": 2.49, "r²SCAN": 1.39}, "barrier_rests_on_an_extended_curve_in": "HSE06, DD-r²SCAN, HISS and r²SCAN", "barrier_on_the_curves_eV": {"HSE06": "0.5 to 1.0, by where the extension begins"}, "Marcus's_barrier_eV": {"HSE06": 0.71, "DD-r²SCAN": 0.65, "HISS": 0.55, "r²SCAN": 1.45}, "emitted_light_eV": {"HSE06": 1.35, "DD-r²SCAN": 1.42, "HISS": 1.41, "r²SCAN": 1.16}, "its_width_at_0_K_eV": {"DD-r²SCAN": 0.45, "HISS": 0.48, "r²SCAN": 0.29}, "absorbed_light_that_frees_the_carrier_eV": {"DD-r²SCAN": 3.19, "HISS": 3.41}, "doubts_on_the_cross_section": "An attractive centre often captures much faster through its hydrogen-like states.", "direct_multiphonon_cross_section_at_300_K_cm²": {"DD-r²SCAN": 6.3e-21, "HISS": 3e-20, "r²SCAN": 5.9e-24}, "its_range_among_the_hybrids_in_decades": 0.7, "in_HSE06": {"coupling_eV_per_u½Å": 0.0047, "coupling_taken_at": "In_Zn–v_Zn(0)", "Sommerfeld_factor_at_300_K": 8.9}}, "hole_capture": {"reaction": "In_Zn–v_Zn(0) + h⁺ → In_Zn–v_Zn(+1)", "centre": "neutral", "energy_released_eV": {"HSE06": 0.44, "DD-r²SCAN": 0.96, "HISS": 0.97, "r²SCAN": -0.13}, "barrier_rests_on_an_extended_curve_in": "DD-r²SCAN and HISS", "barrier_on_the_curves_eV": {"HSE06": 0.02, "DD-r²SCAN": 0.01, "HISS": 0.0}, "Marcus's_barrier_eV": {"HSE06": 0.02, "DD-r²SCAN": 0.0, "HISS": 0.0, "r²SCAN": 0.14}, "emitted_light_eV": {"DD-r²SCAN": 0.16}, "absorbed_light_that_frees_the_carrier_eV": {"HSE06": 1.2, "DD-r²SCAN": 1.92, "HISS": 2.05, "r²SCAN": 0.1}, "doubts_on_the_cross_section": "The coupling was taken at a minimum beyond the stretch over which the curves follow one orbital, so it may be another orbital's.", "direct_multiphonon_cross_section_at_300_K_cm²": {"HSE06": 1.1e-14, "DD-r²SCAN": 1.7e-14, "HISS": 2.1e-14, "r²SCAN": 2.5e-17}, "its_range_among_the_hybrids_in_decades": 0.3, "in_HSE06": {"coupling_eV_per_u½Å": 0.029, "coupling_taken_at": "In_Zn–v_Zn(+1)", "Sommerfeld_factor_at_300_K": 1.0, "coefficient_at_300_K_cm³_per_s": 9.4e-08, "cross_section_cm²": {"150 K": 1.5e-14, "450 K": 8.5e-15}, "its_activation_energy_near_300_K_eV": -0.01}}, "agreement_between_methods": {"the_level_lies": {"in the gap's lower half": "HSE06, DD-r²SCAN and HISS", "outside the gap": "r²SCAN"}, "the_lower_barrier_on_the_curves_is": {"the hole's": "DD-r²SCAN, HISS and r²SCAN"}, "the_electron's_capture_is": {"inverted": "HSE06, DD-r²SCAN, HISS and r²SCAN"}, "the_hole's_capture_is": {"not inverted": "HSE06 and r²SCAN", "inverted": "DD-r²SCAN and HISS"}, "range_of_λ_among_the_hybrids_as_percent_of_its_mean": 36}, "atoms_in_HSE06": {"orbital_that_takes_the_carrier": "By Löwdin's projections at x = 0.5 and one k-point, which can make like atoms differ, it has 69% on O7 (mostly p), and 4% on the half of the atoms that is furthest from the defect.", "bonds_and_near_distances_that_change_most_Å_from_+1_to_0": ["O7–Zn1 2.016 → 1.889", "O7–Zn3 2.003 → 1.883", "O7–Zn2 2.003 → 1.887", "O7–O6 3.683 → 3.578", "O2–O1 3.350 → 3.428", "O1–O6 3.419 → 3.482", "Zn2–O10 1.956 → 2.015", "Zn3–O9 1.950 → 2.003", "Zn1–O8 1.932 → 1.985"], "shortest_distances_between_a_vacancy's_neighbours_Å": ["O–O 3.35 → 3.43 (3.21 in the perfect crystal)", "O–O 3.42 → 3.40 (3.21 in the perfect crystal)", "O–O 3.42 → 3.48 (3.21 in the perfect crystal)", "O–O 3.56 → 3.51 (3.24 in the perfect crystal)", "O–O 3.56 → 3.61 (3.24 in the perfect crystal)", "O–O 3.68 → 3.58 (3.24 in the perfect crystal)"], "columns": "atom | place at x = 0, in Å from the defect's middle | move to x = 1, in Å | moments at x = 0 and 1, in μB | Bader charges likewise", "nearest_atoms": ["In1 | 0.00 -0.89 1.18 | 0.00 -0.02 -0.01 | 0.00 0.00 | 1.88 1.88", "O1 | 0.00 1.08 0.85 | 0.03 -0.01 0.09 | 0.01 0.01 | -1.26 -1.27", "O2 | 0.00 -1.08 -1.71 | 0.01 -0.05 0.01 | 0.02 0.01 | -1.29 -1.29", "O3 | 1.70 -1.96 0.76 | 0.01 -0.01 0.01 | 0.00 0.00 | -1.30 -1.30", "O4 | -1.70 -1.95 0.76 | -0.01 -0.01 0.01 | 0.00 0.00 | -1.30 -1.30", "O5 | 0.00 -0.98 3.32 | 0.00 -0.01 0.00 | 0.00 0.00 | -1.31 -1.31", "O6 | 1.84 1.96 -1.89 | 0.00 0.01 0.00 | 0.82 0.82 | -0.77 -0.77", "O7 | -1.84 1.96 -1.89 | 0.11 -0.05 0.04 | 0.83 0.01 | -0.76 -1.28", "O8 | 0.00 0.87 -4.40 | -0.01 0.00 -0.01 | 0.01 0.01 | -1.29 -1.29", "Zn1 | -1.61 1.81 -3.89 | -0.01 0.01 0.16 | 0.02 0.00 | 1.32 1.30", "Zn2 | -3.31 0.82 -1.14 | 0.12 0.08 -0.05 | 0.02 0.00 | 1.32 1.31", "Zn3 | -1.61 3.80 -1.13 | -0.01 -0.13 -0.05 | 0.02 0.00 | 1.32 1.31", "O9 | -3.24 4.62 -1.81 | -0.01 0.04 0.01 | 0.03 0.00 | -1.29 -1.31", "O10 | -4.86 1.82 -1.81 | -0.02 -0.01 0.01 | 0.03 0.00 | -1.29 -1.31"]}, "curves_in_HSE06": {"columns": "x | Q in u½Å | the cell's energy in eV above its own minimum, of In_Zn–v_Zn(+1) | of In_Zn–v_Zn(0). Brackets mark a point that the curve leaves out, as one charge's electrons are changing their state there or before it, and a dash one that wasn't obtained.", "points": ["-2.41 | -6.17 | 2.583 | –", "-1.74 | -4.45 | 1.387 | –", "-1.12 | -2.87 | 0.592 | –", "-0.54 | -1.39 | 0.141 | (0.855)", "0.00 | 0.00 | 0.000 | (0.547)", "0.25 | 0.64 | 0.030 | 0.356", "0.50 | 1.28 | 0.119 | 0.169", "0.75 | 1.92 | 0.257 | 0.044", "1.00 | 2.56 | 0.426 | 0.000", "1.89 | 4.83 | – | 0.614", "2.32 | 5.95 | – | 1.413", "2.77 | 7.09 | – | 2.613"]}, "host_crystal": {"primitive_cell_Å": ["3.2354 0.0000 0.0000", "-1.6177 2.8020 0.0000", "0.0000 0.0000 5.2115"], "supercell_matrix": [[2, 4, -1], [1, -3, -1], [-4, -3, -1]], "nearest_image_Å": 12.4, "means_over_directions_in_r²SCAN": {"optical_permittivity": 4.36, "static_permittivity": 9.08, "mean_longitudinal_optical_phonon_meV": 70}, "masses_of_one_band_and_valley_in_HSE06": {"electron": {"density_of_states": 0.25, "harmonic_mean": 0.25}, "hole": {"density_of_states": 1.7, "harmonic_mean": 0.7}}}, "notes_on_the_results": {"notes_with_values_in_HSE06_unless_they_name_another_method": ["In HSE06 the range of the electron's barrier includes an extension from a point at which two orbitals seem to mix, which tends to be too high.", "In HSE06 the carrier changes its orbital on the defect between the minima. The curves keep to one orbital, so barriers beyond that change are less sure.", "In r²SCAN the level lies outside the gap, so one of the two charges would give up its carrier to a band.", "In r²SCAN the carrier's orbital reaches across much of the cell, so its values may depend on the cell's size."]}, "run_times": ["HSE06 relaxation and search for lower electronic states in our DFT code, 3 runs (139 atoms): 22 to 43 s each on one H100.", "HSE06 in our DFT code: both charges' relaxations, the points of both curves, and the searches for lower electronic states (139 atoms): 224 s on one H100.", "HSE06 relaxation of the perfect supercell, and band edges in the primitive cell, in our DFT code (140 atoms): 13 s on one H200.", "HSE06 electron–phonon couplings with the band edges in our DFT code (139 atoms): 135 s on one H100.", "DD-r²SCAN in our DFT code: both charges' relaxations, the points of both curves, and the searches for lower electronic states (139 atoms): 253 s on one H100.", "DD-r²SCAN relaxation of the perfect supercell, and band edges in the primitive cell, in our DFT code (140 atoms): 17 s on one H200.", "HISS in our DFT code: both charges' relaxations, the points of both curves, and the searches for lower electronic states (139 atoms): 273 s on one H100.", "HISS relaxation of the perfect supercell, and band edges in the primitive cell, in our DFT code (140 atoms): 26 s on one H200.", "r²SCAN in our DFT code: both charges' relaxations, the points of both curves, and the searches for lower electronic states (139 atoms): 871 s on 32 vCPUs (Intel Xeon 6975P-C).", "r²SCAN relaxation of the perfect supercell, and band edges in the primitive cell, in our DFT code (140 atoms): 12 s on 32 vCPUs (AMD EPYC)."]}